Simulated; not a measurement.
{"formula": "In2AlP3", "space_group": "I-4m2", "property": "piezoelectric response", "method": {"name": "r²SCAN, from the Berry phases and stresses of strained cells, the Born charges and the vibrations at Γ, at 0 K", "program": "dft", "known_error": "In our tests of r²SCAN on three crystals like wurtzite, d₃₃ was 2 to 20% from the measured one, and a soft crystal's coefficients, or those whose electrons' and atoms' parts largely cancel, can be much further off."}, "notes": ["The coefficients are the independent ones of one domain, in Voigt's notation, with x along a and y in the plane of a and b. e is for a held strain, and d for a free crystal.", "The remaining notes are on the crystal's structure and ground state.", "The gap in r²SCAN is typically 20 to 30% too narrow, by our tests."], "caution": "Some of these results are doubtful; see the notes after them.", "values": {"largest_longitudinal_e_C_per_m2": 0.02, "largest_longitudinal_d_pC_per_N": 0.2, "largest_shear_d_pC_per_N": 0.6, "size_of_hydrostatic_d_pC_per_N": 0.0, "largest_longitudinal_g_mV_m_per_N": 1.9, "largest_thickness_coupling_k2_percent": 0.0, "largest_shear_thickness_coupling_k2_percent": 0.0, "largest_clamped_film_e31f_C_per_m2": 0.03, "largest_harvesting_figure_GPa": 0.0, "e_C_per_m2": {"e15": 0.01, "e31": 0.03}, "d_pC_per_N": {"d15": 0.2, "d31": 0.3}, "elastic_constants_GPa": {"C11": 137, "C12": 32.8, "C13": 58.2, "C33": 109, "C44": 50.7, "C66": 26.3}}, "structure": {"cell": {"a": 4.067, "c": 17.308}, "sites": [["In", "4e", 0, 0, 0.3377], ["Al", "2a", 0, 0, 0], ["P", "2c", 0, 0.5, 0.25], ["P", "4f", 0, 0.5, 0.5737]], "relaxed_in": "r²SCAN", "starting_structure": "a calculated one, made by putting other elements into a structure from the Materials Project or the Crystallography Open Database and relaxing it with the learned potential PET-OMat"}, "ground_state": {"method": "r²SCAN", "program": "dft", "energy_above_hull_meV_per_atom": 15, "magnetic_order": "none"}, "notes_on_the_results": {"notes": ["The longitudinal e is largest in size along (x, y, z) = (0.82, 0.00, 0.58), at +0.02 C/m². Of that, −0.87 comes from the electrons with the atoms held, and +0.89 from the atoms' shifts.", "A plate's most nearly longitudinal thickness vibration has a coupling k² of under 0.1%, however the plate is cut. A shear thickness vibration's k² is under 0.1% in any cut.", "In a film that its substrate holds in the plane, the transverse coefficient e₃₁,f, which is the charge on its faces for a stretch in the plane, is up to 0.03 C/m² in size, with the film's normal along c. The harvesting figure e₃₁,f²/ε is under 0.1 GPa.", "In size, the largest longitudinal d is 0.2 pC/N, along (x, y, z) = (0.82, 0.00, 0.58). The largest voltage coefficient g of a plate with electrodes on its faces, which is d over the free crystal's permittivity, both along its normal, is 1.9 mV m/N, along (x, y, z) = (0.82, 0.00, 0.58). The largest shear coefficient of any cut is 0.6 pC/N in size, with the field along c, and the shear in the plane normal to the field. The crystal isn't polar, so an equal pressure on all sides gives no polarisation.", "No total e here reaches 0.1 C/m², and two programs' values can differ by 0.02 C/m², so e and the figures that follow from it are rough."]}, "run_times": {"this_property": ["r²SCAN DFPT Γ-point phonons, permittivity and Born charges with their ground state (6 atoms, 100 k-points, 600-point k-mesh for the density and further k-points of its own for the field's response): 53 s on 4 vCPUs (Intel Xeon 6975P-C).", "r²SCAN single point with Berry-phase polarisation, 5 runs (6 atoms, 8×8×8 k-mesh): 19 to 33 s each on 4 vCPUs (AMD EPYC), summing to 2.2 min.", "Together these used 12 vCPU-minutes."]}}